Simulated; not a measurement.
{"formula": "Ni3Se4O10Cl2", "space_group": "C2/m", "property": "surface energy and band edges", "of": {"face": "(1 1 -1)", "termination": "Cl, with Ni at 0.41 Å beneath it as cut"}, "method": {"name": "r²SCAN+U (U = 2.4 eV on Ni) on a slab, with HSE06 for the band edges that are marked so", "program": "dft", "known_error": "Magnets with a gap are untested, and on ten faces of other crystals ionisation energies were on average 0.8 eV too low in r²SCAN and 0.4 eV off in HSE06, and up to 1.7 and 1.1 too low. No slab in those tests had a U."}, "notes": ["The slab was started in the crystal's magnetic order, and no other was tried at the face.", "The band edges are the crystal's own, and leave out the face's states in the gap.", "The moments are sizes, for each element's outermost atoms, however deep those lie. Each is within a sphere whose radius is about 0.4 of its atom's shortest bond, so a change in that bond at the face changes the value by that alone.", "The cut breaks 3.4 Ni–Cl (2.46 Å) and 3.4 Ni–O (2.09 Å) bonds per nm², for the two new faces together.", "With a U, the d or f electrons at a face may have several states, and no other was sought.", "The slab is bare and stoichiometric. A learned potential (PET-OMat) chose its cut and starting positions, from which r²SCAN+U relaxed it, with its middle held. A reconstruction may have been missed.", "The remaining notes are on the crystal's structure and ground state.", "In our tests on oxides of divalent Mn or Ni, the gap in r²SCAN with a U was mostly too narrow, by up to 1.8 eV.", "r²SCAN+U can choose the wrong magnetic order, or give one to a crystal that really has none."], "values": {"surface_energy_J_per_m2": 0.27, "ionisation_energy_eV": 6.87, "electron_affinity_eV": 3.39, "ionisation_energy_hse06_eV": 7.45, "electron_affinity_hse06_eV": 2.92, "gap_at_face_eV": 3.16, "empty_surface_states_below_conduction_bottom_eV": 0.33, "tensile_surface_stress_averaged_over_directions_N_per_m": 0.3, "outer_atoms_move_out_from_slab_middle_A": {"Cl": -0.05}, "moment_within_spheres_of_topmost_atoms_μB": {"Ni": 1.63}, "their_moment_within_spheres_in_the_crystal_μB": {"Ni": 1.69}}, "structure": {"cell": {"a": 7.263, "b": 13.847, "c": 5.771, "beta": 106.79}, "sites": [["Ni", "2a", 0, 0, 0], ["Ni", "4h", 0, 0.1272, 0.5], ["Se", "8j", 0.1517, 0.338, 0.7769], ["Cl", "4i", 0.2031, 0, 0.7438], ["O", "4h", 0, 0.3879, 0.5], ["O", "8j", 0.1405, 0.1095, 0.2345], ["O", "8j", 0.1854, 0.2236, 0.7109]], "relaxed_in": "r²SCAN+U (U = 2.4 eV on Ni)", "starting_structure": "a calculated one from the Materials Project", "slab": {"atoms": 95, "thickness_A": 23.9, "surface_cell": {"a": 7.82, "b": 7.86, "gamma": 109.3}}}, "ground_state": {"method": "r²SCAN+U", "program": "dft", "energy_above_hull_meV_per_atom": 0, "magnetic_order": "ferrimagnetic"}, "run_times": {"this_property": ["The learned potential PET-OMat, first guess at the structure, which DFT may not use (19 atoms): 9 s on 4 vCPUs (Intel Xeon).", "The learned potential PET-OMat, screening and relaxations of candidate slabs, 3 runs (at most 96 atoms): from 2.2 min (1 face) to 7.9 min (14 faces) on 16 vCPUs (AMD EPYC), summing to 14 min.", "r²SCAN+U relaxation in a fixed cell, 8 runs (spin-polarised, cell with vacuum): from 55 s (38 atoms, 9 k-points, 5 steps) to 2.8 min (114 atoms, 6 k-points, 5 steps) on 16 vCPUs (AMD EPYC), summing to 13 min.", "r²SCAN+U single point, 16 runs (spin-polarised): from 12 s (19 atoms, 54 k-points) to 1.8 min (95 atoms, 9 k-points, cell with vacuum) on 16 vCPUs (AMD EPYC), summing to 13 min.", "r²SCAN+U single point (19 atoms, 48 k-points, spin-polarised): 32 s on 4 vCPUs (AMD EPYC).", "r²SCAN+U single point with band energies, 4 runs (spin-polarised, cell with vacuum): from 2.0 min (95 atoms, 9 k-points, bands at 17 k-points) to 4.5 min (114 atoms, 6 k-points, bands at 17 k-points) on 16 vCPUs (AMD EPYC), summing to 12 min.", "r²SCAN+U single point with band energies, 2 runs (19 atoms, 24 k-points, bands at 1 k-point, spin-polarised): 17 to 19 s each on 4 vCPUs (AMD EPYC).", "HSE06 single point with band energies (19 atoms, 24 k-points, bands at 7 k-points, spin-polarised): 65 s on 16 vCPUs (AMD EPYC).", "HSE06 single point, 4 runs (spin-polarised, cell with vacuum): from 2.6 min (38 atoms, 6 k-points) to 8.3 min (76 atoms, 4 k-points) on 16 vCPUs (AMD EPYC), summing to 17 min.", "Together these used 19 vCPU-hours.", "These runs were for 4 cuts of its faces together."]}}